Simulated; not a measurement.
{"formula": "TbNi(SO4)(OH)3", "space_group": "Pnma", "property": "electronic permittivity and Born charges", "method": {"name": "HSE06 perturbation theory, with the ions held, on the structure from r²SCAN+U (U = 2.4 eV on Ni), in its magnetic order", "program": "our DFT code", "known_error": "In our tests of HSE06 on 15 magnetic insulators, beside four in which it gave no value or didn't finish, the electronic permittivity was typically 6% from the measured one, and no crystal's mean error was much over 10%, except in two compounds of Eu, whose values were 20 and 51% too high, but no tested crystal was molecular or hydrogen-bonded or had 4f in the core."}, "notes": ["The indices and the reflectance, at normal incidence, hold well below the gap and above the vibrations, and the polarisability is by Clausius and Mossotti's relation. A single permittivity is a mean over directions, and the single index and the reflectance follow from the mean electronic permittivity. The principal indices are listed lowest first, and the birefringence is their spread.", "Tensors have x along a and y in the plane of a and b, and a Born tensor is that of the atom at its site's listed position, with a row for each direction of the field. An element's sites are numbered in the structure's order.", "The structure's stability wasn't tested in HSE06.", "The remaining notes are on the crystal's structure and ground state.", "Tb is calculated as trivalent, with its 4f electrons held in the core, so their moment and levels are left out. Its PAW file is pslibrary's, regenerated with an added f projector that was set by agreement with VASP.", "Tb's filled 4f level can really lie above the anions' bands, and narrow the gap greatly.", "In our tests on oxides of divalent Mn or Ni, the gap in r²SCAN with a U was mostly too narrow, by up to 1.8 eV.", "r²SCAN+U can choose the wrong magnetic order, or give one to a crystal that really has none."], "values": {"electronic_permittivity": 2.88, "refractive_index": 1.7, "principal_refractive_indices": [1.69, 1.694, 1.709], "birefringence": 0.019, "reflectance_below_the_gap": 0.067, "electronic_polarisability_Å3_per_formula_unit": 12.0, "electronic_permittivity_tensor": [[2.92, 0, 0], [0, 2.86, 0], [0, 0, 2.87]], "born_charges_e": [{"site": "Tb", "mean": 3.82, "tensor": [[4.21, 0, 0.43], [0, 3.51, 0], [0.24, 0, 3.73]]}, {"site": "Ni", "mean": 2.03, "tensor": [[2.03, 0.11, 0.14], [-0.07, 2.04, 0.05], [0.12, 0.22, 2.02]]}, {"site": "H1", "mean": 0.56, "tensor": [[0.93, 0, -0.31], [0, 0.3, 0], [-0.2, 0, 0.44]]}, {"site": "H2", "mean": 0.5, "tensor": [[0.3, 0.05, -0.05], [-0.06, 0.61, -0.23], [0.04, -0.27, 0.6]]}, {"site": "S", "mean": 3.81, "tensor": [[3.68, 0, 0.29], [0, 4.04, 0], [0.16, 0, 3.72]]}, {"site": "O1", "mean": -1.7, "tensor": [[-1.53, 0, -0.64], [0, -0.96, 0], [-0.49, 0, -2.59]]}, {"site": "O2", "mean": -1.5, "tensor": [[-1.4, 0, -0.03], [0, -1.65, 0], [-0.16, 0, -1.44]]}, {"site": "O3", "mean": -1.59, "tensor": [[-1.89, 0, -0.47], [0, -1.22, 0], [-0.35, 0, -1.65]]}, {"site": "O4", "mean": -1.59, "tensor": [[-1.64, 0.03, 0.3], [-0.05, -1.45, 0.27], [0.29, 0.24, -1.68]]}, {"site": "O5", "mean": -1.63, "tensor": [[-1.67, 0.76, -0.01], [0.83, -2.18, 0.26], [-0.04, 0.3, -1.03]]}]}, "structure": {"cell": {"a": 6.993, "b": 7.228, "c": 10.315}, "sites": [["Tb", "4c", 0.2403, 0.25, 0.1967], ["Ni", "4a", 0, 0, 0], ["H", "4c", 0.2291, 0.25, 0.925], ["H", "8d", 0.0227, 0.0498, 0.7629], ["S", "4c", 0.1205, 0.25, 0.5541], ["O", "4c", 0.0525, 0.25, 0.4171], ["O", "4c", 0.1264, 0.25, 0.9886], ["O", "4c", 0.4607, 0.25, 0.8535], ["O", "8d", 0.0461, 0.5657, 0.8085], ["O", "8d", 0.237, 0.0815, 0.576]], "relaxed_in": "r²SCAN+U (U = 2.4 eV on Ni)", "starting_structure": "a measured one from the Crystallography Open Database"}, "ground_state": {"method": "r²SCAN+U", "program": "our DFT code", "energy_above_hull_meV_per_atom": 0, "magnetic_order_without_4f_moments": "antiferromagnetic"}, "run_times": {"this_property": ["Our DFT code, HSE06 single point (52 atoms, 8 k-points, spin-polarised): 8.5 min on 16 vCPUs (AMD EPYC).", "Our DFT code, HSE06 DFPT permittivity and Born charges with their ground state (52 atoms, 8 k-points, spin-polarised): 26 min on 32 vCPUs (AMD EPYC).", "Together these used 16 vCPU-hours."]}}